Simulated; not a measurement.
{"series": "Capture at the levels of N_As–v_As in zinc-blende GaAs", "what_changes": "the charge", "about": "These values are gathered from the members' own records, and the series may have further members that aren't given here. A pair of members is compared in the methods that have both. The methods disagree on it if two put it in opposite orders, each by more than any stated margin, and it's otherwise too close to tell if one is within that margin. Signs are counted likewise. A percentage is null where the mean size is within the margin. Agreement between methods doesn't show that they're right.", "quantities": [{"quantity": "the level above the valence band, in eV", "methods_and_checks": ["DFT, in supercells of 120 to 224 sites, with the screened hybrid HSE06, r²SCAN with 1/ε∞ of exact exchange (DD-r²SCAN), the middle-range hybrid HISS and plain r²SCAN. Each has its own band edges and its own curves, along the line between the two charges' minima. A small v is a vacancy. HSE06's levels passed their lab check, missing 55 measured ones, mostly in Si, Ge and GaN, by 0.13 eV on average (10% of the gap), while HISS's and r²SCAN's failed it. HSE06's differences within a host missed by 0.14 eV, nearly their own mean size, its only three in oxides were about 0.4 eV too shallow, and no gate oxide or silicon nitride was checked."], "members": [{"member": "(+3/+2)", "note": "+2 is never the stable charge. Its own record has further notes. It's outside the gap in r²SCAN.", "HSE06": 0.27, "DD-r²SCAN": 0.22, "HISS": 0.47, "r²SCAN": -0.01}, {"member": "(+1/0)", "note": "0 is never the stable charge.", "HSE06": 0.81, "DD-r²SCAN": 0.75, "HISS": 1.02, "r²SCAN": 0.54}, {"member": "(0/-1)", "note": "0 is never the stable charge. Its own record has further notes.", "HSE06": 0.68, "DD-r²SCAN": 0.74, "HISS": 1.02, "r²SCAN": 0.49}], "agreement": {"margin": 0.03, "all methods": {"on_each_member's_sign": {"disagree": 0}, "on_each_pair's_order": {"disagree": 0}}, "DD-r²SCAN against HSE06": {"on_each_member's_sign": {"disagree": 0}, "on_each_pair's_order": {"disagree": 0}, "mean_difference": -0.0167, "mean_absolute_difference_as_percent_of_the_mean_size": 9.7, "mean_absolute_difference_in_changes_between_members_as_percent_of_their_mean_size": 22.2}, "HISS against HSE06": {"on_each_member's_sign": {"disagree": 0}, "on_each_pair's_order": {"disagree": 0}, "mean_difference": 0.25, "mean_absolute_difference_as_percent_of_the_mean_size": 42.6, "mean_absolute_difference_in_changes_between_members_as_percent_of_their_mean_size": 25.9}, "r²SCAN against HSE06": {"on_each_member's_sign": {"disagree": 0}, "on_each_pair's_order": {"disagree": 0}, "mean_difference": -0.247, "mean_absolute_difference_as_percent_of_the_mean_size": 42.0, "mean_absolute_difference_in_changes_between_members_as_percent_of_their_mean_size": 16.7}}}, {"quantity": "the mean of the two charges' relaxation energies, in eV", "methods_and_checks": ["DFT, in supercells of 120 to 224 sites, with the screened hybrid HSE06, r²SCAN with 1/ε∞ of exact exchange (DD-r²SCAN), the middle-range hybrid HISS and plain r²SCAN. Each has its own band edges and its own curves, along the line between the two charges' minima. A small v is a vacancy. These missed their lab check: 20 in HSE06, mostly in GaN, were too large by 0.17 eV on average (53% of their mean), as an offset and not a factor, though changes within a host were good to 28%."], "members": [{"member": "(+3/+2)", "note": "+2 is never the stable charge. Its own record has further notes."}, {"member": "(+1/0)", "note": "0 is never the stable charge."}, {"member": "(0/-1)", "note": "0 is never the stable charge. Its own record has further notes. HSE06's, DD-r²SCAN's and r²SCAN's rest on an extended curve."}]}, {"quantity": "the classical barrier to capturing an electron, in eV, where the level is in the gap and the curves give one under 2.5", "methods_and_checks": ["DFT, in supercells of 120 to 224 sites, with the screened hybrid HSE06, r²SCAN with 1/ε∞ of exact exchange (DD-r²SCAN), the middle-range hybrid HISS and plain r²SCAN. Each has its own band edges and its own curves, along the line between the two charges' minima. A small v is a vacancy. These missed their lab check: half of 16 in HSE06 were 0.12 to 2.3 eV where the measured activation energy is under 0.09, so a high one doesn't show that the real capture is slow."], "members": [{"member": "(+3/+2)", "note": "+2 is never the stable charge. Its own record has further notes. HSE06's is not found, as the level stops moving."}, {"member": "(+1/0)", "note": "0 is never the stable charge. HSE06's, DD-r²SCAN's, HISS's and r²SCAN's rest on an extended curve.", "HSE06": 0.0, "DD-r²SCAN": 0.0, "HISS": 0.01, "r²SCAN": 0.0}, {"member": "(0/-1)", "note": "0 is never the stable charge. Its own record has further notes.", "HSE06": 0.02, "DD-r²SCAN": 0.01, "HISS": 0.07, "r²SCAN": 0.01}], "agreement": {"margin": 0.03, "all methods": {"on_each_member's_sign": {"agree": 0, "disagree": 0}, "on_each_pair's_order": {"agree": 0, "disagree": 0}}, "DD-r²SCAN against HSE06": {"on_each_member's_sign": {"agree": 0, "disagree": 0}, "on_each_pair's_order": {"agree": 0, "disagree": 0}, "mean_difference": -0.005, "mean_absolute_difference_as_percent_of_the_mean_size": null, "mean_absolute_difference_in_changes_between_members_as_percent_of_their_mean_size": null}, "HISS against HSE06": {"on_each_member's_sign": {"agree": 0, "disagree": 0}, "on_each_pair's_order": {"agree": 0, "disagree": 0}, "mean_difference": 0.03, "mean_absolute_difference_as_percent_of_the_mean_size": null, "mean_absolute_difference_in_changes_between_members_as_percent_of_their_mean_size": null}, "r²SCAN against HSE06": {"on_each_member's_sign": {"agree": 0, "disagree": 0}, "on_each_pair's_order": {"agree": 0, "disagree": 0}, "mean_difference": -0.005, "mean_absolute_difference_as_percent_of_the_mean_size": null, "mean_absolute_difference_in_changes_between_members_as_percent_of_their_mean_size": null}}}, {"quantity": "the classical barrier to capturing a hole, in eV, where the level is in the gap and the curves give one under 2.5", "methods_and_checks": ["DFT, in supercells of 120 to 224 sites, with the screened hybrid HSE06, r²SCAN with 1/ε∞ of exact exchange (DD-r²SCAN), the middle-range hybrid HISS and plain r²SCAN. Each has its own band edges and its own curves, along the line between the two charges' minima. A small v is a vacancy. These missed their lab check: half of 16 in HSE06 were 0.12 to 2.3 eV where the measured activation energy is under 0.09, so a high one doesn't show that the real capture is slow."], "members": [{"member": "(+3/+2)", "note": "+2 is never the stable charge. Its own record has further notes.", "HSE06": 0.02, "DD-r²SCAN": 0.03, "HISS": 0.0}, {"member": "(+1/0)", "note": "0 is never the stable charge.", "DD-r²SCAN": 0.08, "r²SCAN": 0.01}, {"member": "(0/-1)", "note": "0 is never the stable charge. Its own record has further notes. HSE06's, DD-r²SCAN's, HISS's and r²SCAN's rest on an extended curve.", "HSE06": 0.04, "DD-r²SCAN": 0.05, "r²SCAN": 0.0}]}]}